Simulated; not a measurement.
{"formula": "Ba5As2O2", "space_group": "Fmmm", "property": "spin–orbit splittings at the band edges", "method": {"name": "r²SCAN with spin–orbit coupling", "program": "dft", "known_error": "In our tests on 11 semiconductors with no atom heavier than tellurium, r²SCAN's split-off energies were typically 5% under the measured ones (in Carrier and Wei, arXiv:cond-mat/0403409), while its gaps are usually too narrow, and its spin splittings have had only one test against measurement (Sakano et al., arXiv:1205.3005)."}, "notes": ["The bands, and so the gap, were made self-consistent with spin–orbit coupling, with no atom moved.", "The crystal has an inversion, which with time reversal keeps every level twofold, so no band's spins are split.", "Coordinates of k are in the reciprocal axes of the conventional cell."], "caution": "The crystal's structure or ground state is in some doubt; see the notes after the results.", "values": {"r²SCAN_gap_without_the_coupling_eV": 0.97, "r²SCAN_gap_with_the_coupling_eV": 0.97, "valence_top_at": "zone-boundary point k = (0, 0, 1)", "conduction_bottom_at": "Γ", "valence_spin_splitting_meV": 0, "valence_spin_splitting_coefficient_α_eV_Å": 0, "conduction_spin_splitting_meV": 0, "conduction_spin_splitting_coefficient_α_eV_Å": 0}, "structure": {"cell": {"a": 10.303, "b": 10.439, "c": 21.381}, "sites": [["Ba", "8f", 0.25, 0.25, 0.25], ["Ba", "8h", 0, 0.1749, 0], ["Ba", "8i", 0, 0, 0.2383], ["Ba", "16n", 0.2251, 0, 0.3911], ["As", "16m", 0, 0.2343, 0.3565], ["O", "8d", 0.25, 0, 0.25], ["O", "8g", 0.1747, 0, 0]], "relaxed_in": "r²SCAN+rVV10", "starting_structure": "a calculated one from the Alexandria database"}, "ground_state": {"method": "r²SCAN+rVV10", "program": "dft", "energy_above_hull_meV_per_atom": 31, "magnetic_order": "none"}, "notes_on_the_results": {"notes": ["Without the coupling, neither edge is a threefold level that lies clear of the other bands, so no split-off energy is given.", "The remaining notes are on the crystal's structure and ground state.", "Another structure of this formula, one from OQMD in space group Ima2, lies 10 meV per atom below the crystal.", "At its size, the gap in r²SCAN+rVV10 is typically 20 to 40% too narrow, by our tests, and can be under half the real one."]}, "run_times": {"this_property": ["r²SCAN single point, 2 runs (18 atoms): 14 s (3×3×3 k-mesh) and 26 s (75 k-points) on 4 vCPUs (AMD EPYC).", "r²SCAN single point with band energies, 2 runs (18 atoms, 45 k-points): 15 s (bands at 31 k-points) and 28 s (bands at 75 k-points) on 16 vCPUs (AMD EPYC).", "r²SCAN+SOC single point with band energies (18 atoms, 32 k-points, with a search for the band edges over many further k-points): 30 s on 16 vCPUs (AMD EPYC).", "Together these used 22 vCPU-minutes."]}}